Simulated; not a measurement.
{"formula": "AuSn2", "space_group": "Pbca", "property": "relaxed structure and formation energy", "method": {"name": "r²SCAN", "program": "our DFT code", "known_error": "On alloys and other crystals with few anions or none in our tests, it missed measured formation enthalpies by 0.05 eV per atom and volumes by 1.5% on average. Its competing phases and elements may have used one too. Put on one zero, their energies agreed within 0.13 meV per atom in nine of ten, but about one magnetic run in fifty ended in another state."}, "notes": ["The values with spin–orbit coupling rest on a further run, with no atom moved. All the others leave it out. In our tests on six compounds, our DFT code and VASP differed by 0.01 eV per atom on average in the coupling's effect on the formation energy.", "The hull is built from a list of measured and predicted phases of these elements, in the same method. Most of those were relaxed by a learned potential and then loosely by DFT, which in a few left the potential's cell as it was.", "In our tests the cohesive energies of 22 transition metals missed by 0.4 eV per atom on average, and a compound carries its elements' errors in proportion.", "The states at the Fermi level are averaged over about 0.1 eV.", "A label such as Sn1 counts that element's sites, in the structure's order.", "The formation energy is relative to fcc Au and grey Sn.", "r²SCAN puts grey tin, the reference for Sn, about 0.1 eV per atom too far below white tin, the metal (against the real difference in Mehl et al., arXiv:2010.07168). So a metal's formation energy can be about 0.1 eV too high for each Sn atom, as our fit to measured intermetallics also finds, with a wide scatter. That changes its energy above the hull only where elemental Sn is a competing phase."], "values": {"formation_energy_eV_per_atom": -0.088, "energy_above_hull_meV_per_atom": 8, "cohesive_energy_eV_per_atom": 3.4, "band_gap_eV": 0.0, "states_at_fermi_level_per_eV_per_atom": 0.32, "unenhanced_sommerfeld_coefficient_mJ_per_K2_per_mol_of_atoms": 0.76, "density_g_per_cm3": 9.75, "volume_Å3_per_atom": 24.65, "magnetic_order": "none", "formation_energy_with_spin_orbit_eV_per_atom": -0.102, "band_gap_with_spin_orbit_eV": 0.0, "states_at_fermi_level_with_spin_orbit_per_eV_per_atom": 0.31, "dimensions_of_bonding": 3, "is_polar": false, "nearest_neighbours_Å": {"Au–Sn": 2.75}, "neighbours": {"Au": "6 Sn at 2.75 to 2.85 Å and 1 Au at 3.31 Å", "Sn1": "3 Au (1 at 2.77, 1 at 2.78 and 1 at 2.85 Å) and 3 Sn (1 at 2.91, 1 at 3.28 and 1 at 3.58 Å)", "Sn2": "3 Au (1 at 2.75, 1 at 2.78 and 1 at 2.80 Å) and 3 Sn (1 at 2.91, 1 at 3.28 and 1 at 3.58 Å)"}, "lowest_mixture_of_other_formulas": [{"formula": "Au2Sn3", "space_group": "Pnma", "share_of_atoms": 0.833, "formation_energy_eV_per_atom": -0.115, "structure_is_from": "our own calculations"}, {"formula": "Sn", "share_of_atoms": 0.167}], "energy_above_that_mixture_meV_per_atom": 8}, "measured": ["Measured at an unlisted temperature: a = 6.898 Å, b = 7.011 Å and c = 11.773 Å (Zeitschrift für Naturforschung B 61, 108, 2006; COD 7209398). The relaxed volume is 3.9% larger. In the measured cell, the relaxed fractional coordinates put every atom within 0.08 Å of its measured place.", "The measured enthalpy of formation is −0.147 eV per atom, by solution calorimetry, taken here to be of the form with space group Pbca (quoted by Dębski et al., Archives of Metallurgy and Materials, 2014).", "A measured enthalpy of formation is usually for about 298 K, and from the elements in their standard states. It includes zero-point motion and the heat that the compound and its elements take up from 0 K, which a calculated formation energy leaves out.", "Measured: band gap 0 eV (a metal, no gap).", "Measured: density 10.168 g/cm³ (296.9 K, specific gravity of alloy at this composition).", "Measured: density 10.07 g/cm³ (ε, orthorhombic).", "Measured: formation enthalpy -42.43 kJ/mol (ε, 273 K).", "Measured: formation enthalpy -10.14 kcal/mol (298.15 K).", "Measured: volume 23.88 Å³/atom (diffraction).", "Measured: volume 23.72 Å³/atom (diffraction)."], "structure": {"cell": {"a": 6.95, "b": 7.069, "c": 12.042}, "sites": [["Au", "8c", 0.0105, 0.1179, 0.1188], ["Sn", "8c", 0.1283, 0.0179, 0.6732], ["Sn", "8c", 0.1452, 0.259, 0.412]], "relaxed_in": "r²SCAN", "before_relaxation": {"source": "a measured one from the Crystallography Open Database", "space_group": "Pbca", "cell": {"a": 6.898, "b": 7.011, "c": 11.773}, "sites": [["Au", "8c", 0.0118, 0.1081, 0.1165], ["Sn", "8c", 0.1291, 0.0278, 0.6723], ["Sn", "8c", 0.1474, 0.2488, 0.4106]]}}, "notes_on_the_results": {"notes": ["DFT reaches this structure both by itself and after a learned potential has taken the relaxation's first steps. No distortion of lower symmetry was looked for, except any that an order of spins or orbitals brings, so the crystal may be unstable against one.", "Learned potentials relaxed some other structures of this formula and put them higher, and DFT didn't calculate them. The nearest is in space group I4/mcm, and is estimated to lie about 130 meV per atom higher.", "The relaxed crystal is itself among the listed phases, one from the Materials Project, and the Materials Project or the COD lists a sample in its space group.", "No lower state came from starting with parallel spins."]}, "run_times": {"relaxation_and_ground_state": ["Our DFT code, r²SCAN single point, 2 runs (24 atoms, 18 k-points, spin-polarised): 22 to 24 s each on 4 vCPUs (AMD EPYC).", "Our DFT code, r²SCAN single point, 4 runs (24 atoms): from 7 s (75 k-points, light settings) to 14 s (75 k-points, spin-polarised, light settings) on 16 vCPUs (AMD EPYC), summing to 45 s.", "Our DFT code, r²SCAN relaxation, 3 runs (24 atoms): from 14 s (36 k-points, 6 steps) to 51 s (150 k-points, 7 steps) on 16 vCPUs (AMD EPYC), summing to 97 s.", "Our DFT code, r²SCAN single point with band energies (24 atoms, 72 k-points, bands at 90 k-points): 37 s on 16 vCPUs (AMD EPYC).", "Our DFT code, r²SCAN single point with density of states (24 atoms, 54 k-points, 432-point k-mesh for the density of states): 29 s on 16 vCPUs (AMD EPYC).", "Our DFT code, r²SCAN+SOC single point with density of states (24 atoms, 54 k-points, 432-point k-mesh for the density of states): 2.2 min on 16 vCPUs (AMD EPYC).", "Together these used 94 vCPU-minutes."]}}